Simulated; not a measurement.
{"formula": "BaAl2TiO6", "space_group": "C2/c", "property": "elastic stiffness", "method": {"name": "r²SCAN, from the stresses under strains of about 1% with the atoms relaxed, at 0 K", "program": "dft", "known_error": "In our tests of r²SCAN on semiconductors and insulators without moments, the bulk modulus was typically 6% from the measured one (167 crystals), and the shear modulus 4%, mostly too high (57)."}, "notes": ["The constants are the independent ones, in Voigt's notation, with x along a and y in the plane of a and b.", "The first three moduli are a polycrystal's, as Hill's means of Reuss's and Voigt's bounds, and they give the sound speeds and the Debye temperature. The hydrostatic bulk modulus is a single crystal's, in the limit of zero pressure. The minimum conductivity is Cahill's estimate of what vibrations alone would carry in the same solid fully disordered, at high temperature, and isn't the crystal's.", "An elastically stable crystal can still have unstable vibrations.", "The remaining notes are on the crystal's structure and ground state.", "In a wide-gap oxide of Ti, V, Nb, Ta, Mo or W, the gap in r²SCAN is typically 0 to 15% below the measured edge of absorption, by our tests."], "caution": "Some of these results are doubtful; see the notes after them.", "structure": {"cell": {"a": 8.602, "b": 11.494, "c": 6.236, "beta": 114.41}, "sites": [["Ba", "4e", 0, 0.1068, 0.25], ["Al", "8f", 0.122, 0.4285, 0.1552], ["Ti", "4e", 0, 0.7935, 0.25], ["O", "8f", 0.0772, 0.2829, 0.0277], ["O", "8f", 0.1206, 0.4598, 0.447], ["O", "8f", 0.1457, 0.0987, 0.7201]], "relaxed_in": "r²SCAN", "starting_structure": "a calculated one from the Alexandria database"}, "values": {"bulk_modulus_GPa": 117, "shear_modulus_GPa": 24.9, "young_modulus_GPa": 69.7, "poisson_ratio": 0.4, "elastically_stable": true, "elastic_constants_GPa": {"C11": 206, "C12": 81.2, "C13": 74.0, "C22": 164, "C23": 99.5, "C33": 204, "C44": 26.1, "C55": 47.8, "C66": 34.9, "C15": -23.7, "C25": -13.1, "C35": -9.9, "C46": 28.6}, "density_g_per_cm3": 3.97, "hydrostatic_bulk_modulus_GPa": 114, "bulk_modulus_bounds_GPa": [114, 120], "shear_modulus_bounds_GPa": [6.7, 43.0], "universal_anisotropy_index": 27, "bulk_over_shear_modulus": 4.72, "young_moduli_along_x_y_z_GPa": [156, 103, 140], "linear_compressibilities_along_x_y_z_per_TPa": [3.0, 3.48, 2.26], "longitudinal_sound_speed_km_per_s": 6.16, "transverse_sound_speed_km_per_s": 2.5, "mean_sound_speed_km_per_s": 2.84, "debye_temperature_K": 350, "minimum_lattice_thermal_conductivity_W_per_m_K": 1.1}, "ground_state": {"method": "r²SCAN", "program": "dft", "energy_above_hull_meV_per_atom": 114, "magnetic_order": "none"}, "notes_on_the_results": {"notes": ["The crystal is so anisotropic that its polycrystal's shear modulus, and what follows from that, is only a rough guide. The stiffness against a strain in the proportions ε₄ = 1, ε₆ = −0.9 is so near zero that a small error could make the crystal unstable."]}, "run_times": {"this_property": ["r²SCAN relaxation in a fixed cell for the elastic constants, 9 runs (20 atoms, 80 k-points): from 12 s (3 steps) to 32 s (6 steps) on 16 vCPUs (AMD EPYC), summing to 3.1 min."]}}